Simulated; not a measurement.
{"formula": "Rb2AgNbS4", "space_group": "Fddd", "property": "doping limits", "method": {"name": "r²SCAN+rVV10 supercells of the charged native defects, at one k-point, corrected for their size, and set against HSE06's band edges", "program": "VASP 6.6.1, with our DFT code for the band edges and the permittivity, and pydefect 0.10.1 for the correction", "known_error": "Where two crystals' limits differed by 0.75 eV or more, the one with the lower value had reached the higher measured carrier density in 26 of 26 p-type pairs, mostly against three oxides, and 36 of 47 n-type ones, and in wide gaps the limits can be too hopeful by 0.7 eV or more."}, "notes": ["A limit is the Fermi level at which the first of these native defects costs nothing, and says nothing of whether a dopant dissolves or is shallow.", "The remaining notes are on the crystal's structure and ground state.", "r²SCAN+rVV10 puts Cu's and Ag's filled d levels too high, so such a compound's gap is typically 0.6 to 1.1 eV too narrow, and can close."], "caution": "Some of these results are doubtful; see the notes after them.", "structure": {"origin_choice": 2, "cell": {"a": 5.906, "b": 13.459, "c": 23.266}, "sites": [["Rb", "16g", 0.125, 0.125, 0.4443], ["Ag", "8a", 0.125, 0.125, 0.125], ["Nb", "8b", 0.125, 0.125, 0.625], ["S", "32h", 0.0917, 0.2737, 0.9322]], "relaxed_in": "r²SCAN+rVV10", "starting_structure": "a measured one from the Crystallography Open Database"}, "values": {"host_band_gap_eV": 3.13, "p_type_limit_above_valence_band_eV": 0.5, "n_type_limit_below_conduction_band_eV": 0.81, "growth_for_these_limits": "the best for each doping", "are_only_lower_bounds": true}, "ground_state": {"method": "r²SCAN+rVV10", "program": "our DFT code", "energy_above_hull_meV_per_atom": 0, "magnetic_order": "none"}, "notes_on_the_results": {"notes": ["The limits are from vacancies of Rb, Ag, Nb and S; interstitial Rb, Ag, Nb and S; the antisites S on Rb, S on Ag, S on Nb, Rb on S, Ag on S, Nb on S, Nb on Rb, Nb on Ag and Ag on Nb. Net charges are in brackets, with any spin. With its electrons paired, each is taken at its usual charges, or, if it has none, at growing charges of both signs, up to one that is too great for it, and beyond 4 only as far as its ions' full charges lead. Unpaired electrons are tried where one of those states has a level for them. A listed state needn't be the defect's stable one anywhere in the gap, and at a high charge may include carriers that the host traps beside it. The supercell has 48 atoms, and its images lie 11.1 Å apart. There, at one mean-value k-point, away from Γ, VASP relaxed 83 defect structures with PBEsol, and then, with r²SCAN+rVV10, each defect's best at each charge that it held. A relaxation stops, often at its first step in the second functional, once it is predicted to gain under 4 meV more in the first or 8 meV in the second, and that gain is counted. One that runs out of steps may have up to 50 meV left. The size correction (after Kumagai and Oba) uses a static permittivity of 5.6 to 7.9 by axis.", "Aligned by the mean electrostatic potential, HSE06's valence-band top lies 0.38 eV below r²SCAN+rVV10's, and its conduction-band bottom 0.31 eV above r²SCAN+rVV10's, whose gap is 2.45 eV with the supercell's settings. HSE06 can make a gap this wide too narrow, and both limits too hopeful. In our tests the limits were up to 0.7 eV too hopeful in main-group oxides and nitrides, and the gaps fell shortest in salts, while those of titanates and a tantalate were about right. The chemical potentials are bounded by the crystal's competing phases, calculated in our DFT code with r²SCAN+rVV10 at 0 K. Any lower form of its own formula is ignored.", "p-type limit: 0.50 eV, counted from the valence-band top into the gap. With the Fermi level there, interstitial Ag (+) costs nothing. This is in the growth that favours p-type doping most, with chemical potentials, counted from the elements at 0 K, of −2.58 eV for Rb, −0.32 eV for Ag, −3.59 eV for Nb and −0.11 eV for S, in equilibrium with solid Rb₃NbS₄ from the Materials Project, solid RbNb₂S₄ (structure by analogy) and solid Rb₃Nb₂S₁₁ from the Materials Project. The limit depends on how stable solid RbNb₂S₄ really is, for which only a predicted structure was used.", "In that growth, with the Fermi level at the valence-band top, the formation energies, in the order in which the donors would pin it, are −0.50 eV for interstitial Ag (+), 1.41 eV for Nb on Ag (2+, spin 1), 0.71 eV for S on Ag (+), 2.96 eV for interstitial Nb (4+, spin 1/2), 0.85 eV for interstitial Rb (+), 4.30 eV for interstitial Nb (5+), 1.87 eV for S on Rb (2+, spin 1/2), 2.83 eV for S on Rb (3+), 1.12 eV for S on Nb (+), 3.49 eV for S on Ag (3+), 1.20 eV for S on Rb (+), 2.53 eV for Rb on S (2+, spin 1/2), 2.60 eV for the S vacancy (2+), 1.53 eV for Nb on Ag (+, spin 1/2), 2.05 eV for the S vacancy (+, spin 1/2), 2.10 eV for Ag on S (+) and 2.93 eV for Rb on S (+). Where a defect costs more at a greater charge, by these energies it never takes that charge with the Fermi level in the gap. For Rb on S (3+), Nb on S (+), Nb on S (3+), Nb on S (5+) and Nb on Rb (4+) there is only a rough estimate from PBEsol, by which each would pin the Fermi level later. Interstitial Ag (+) has 4 S at 2.56 Å and 1 Ag at 2.90 Å.", "n-type limit: 0.81 eV, counted from the conduction-band bottom into the gap. With the Fermi level there, the Ag vacancy (−) costs nothing. This is in the growth that favours n-type doping most, with chemical potentials, counted from the elements at 0 K, of −2.27 eV for Rb, 0.00 eV for Ag, −2.96 eV for Nb and −0.50 eV for S, in equilibrium with elemental Ag, solid Rb₃NbS₄ from the Materials Project and solid RbNb₂S₄ (structure by analogy).", "In that growth, with the Fermi level at the conduction-band bottom, the formation energies, in the order in which the acceptors would pin it, are −0.81 eV for the Ag vacancy (−), −0.71 eV for the Rb vacancy (−), 0.26 eV for S on Rb (3−), 0.16 eV for S on Rb (−), 0.41 eV for S on Rb (2−, spin 1/2), 1.30 eV for Ag on Nb (3−, spin 1/2), 1.94 eV for Ag on Nb (4−), 1.18 eV for interstitial S (2−), 2.65 eV for the Nb vacancy (4−, spin 1/2), 2.06 eV for S on Nb (3−), 3.74 eV for the Nb vacancy (5−), 0.90 eV for interstitial S (−, spin 1/2), 2.06 eV for S on Nb (2−, spin 1/2), 2.09 eV for S on Nb (−) and 3.21 eV for Ag on S (−). Where a defect costs more at a greater charge, by these energies it never takes that charge with the Fermi level in the gap. For Nb on S (−) and Nb on S (3−) there is only a rough estimate from PBEsol, by which each would pin the Fermi level later. Around the Ag vacancy (−), its 4 nearest S (at first 2.54 Å away) move about 0.05 Å inwards, and its 2 nearest Nb (at first 2.95 Å away) move by under 0.05 Å on average.", "S on Ag (2+), S on Nb (3+), S on Nb (2+), Ag on S (3+), Ag on S (2+), Nb on S (7+), Nb on Ag (4+) and Nb on Ag (3+) are left out, since each doesn't hold that charge here, and takes electrons from the valence band or from distant atoms. The S vacancy (2−), the S vacancy (−), S on Nb (5−), S on Nb (4−), Rb on S (−), Ag on S (3−) and Ag on S (2−) are left out, since each doesn't hold that charge here, and gives electrons to the conduction band or to distant atoms. Whether a defect holds a charge was tested only in PBEsol or r²SCAN, so a state that is left out might be held with the Fermi level between r²SCAN's band edge and HSE06's. Ag on Rb wasn't calculated, being neutral at the ions' usual charges. But such an added ion may take another charge, so a limit may be too hopeful. A hole or an electron in a wide orbital that is made of a band's own states is taken to move with that band's edge from r²SCAN to HSE06. The formation energies above include that change, which is 0.75 eV for S on Rb (3+) and 0.38 eV for S on Rb (2+, spin 1/2)."]}, "run_times": {"this_property": ["Our DFT code, r²SCAN single point, 2 runs (16 atoms): 11 s (20 k-points) and 24 s (120 k-points) on 4 vCPUs (AMD EPYC).", "Our DFT code, r²SCAN single point with band energies (16 atoms, 20 k-points, bands at 64 k-points): 11 s on 16 vCPUs (AMD EPYC).", "Our DFT code, r²SCAN single point with band energies (16 atoms, 20 k-points, bands at 20 k-points): 22 s on 4 vCPUs (AMD EPYC).", "Our DFT code, HSE06 single point with band energies (16 atoms, 24 k-points, bands at 2 k-points): 3.4 min on 16 vCPUs (AMD EPYC).", "Our DFT code, r²SCAN single point with band energies (16 atoms, 75 k-points, bands at 4 k-points): 19 s on 4 vCPUs (AMD EPYC).", "Our DFT code, r²SCAN DFPT Γ-point phonons, permittivity and Born charges with their ground state (16 atoms, 40 k-points, further k-points of its own for the field's response): 55 s on 16 vCPUs (AMD EPYC).", "pydefect, finite-size charge corrections, 117 runs: 2 to 3 s each on 4 vCPUs, summing to 4.5 min.", "Its runs, timed or not, include those on the perfect crystal, and any on an element, but not those behind its hull of competing phases."]}}